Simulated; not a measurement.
{"formula": "Sc2Co3Ru", "space_group": "R-3m", "property": "orbital make-up of the electronic states", "method": {"name": "r²SCAN, with Löwdin's projections of the states", "program": "our DFT code", "known_error": "In our tests on 61 crystals, our DFT code and VASP agreed within 0.05 eV on a centre and 1 point on a share nine times in ten, but another choice of orbitals often changes a share by 10 to 60% of itself, and typically moves a centre by 0.1 eV, or by 0.3 for an early metal's d and 0.7 for a metal's p."}, "notes": ["Our DFT code projects the states on free atoms' orbitals, made orthogonal by Löwdin's method, and our own script averages over energy, so counts and shares are approximate.", "A shell's centre is the mean energy of the middle 80% of its filled states, over all its element's atoms, and its marks are the means around their 10% and 90% points. Its count includes its share of the bonds, so a formally empty shell has one too.", "Energies are from the Fermi level, and states are counted down to −12 eV, or −17 for Sc 3d. A shell may have gaps between its marks, so its centre is a mean and needn't be a level. Weight in a distant band can pull a mark far out, and the centre too.", "Densities of states are of both spins, and are converged to about 5%, except beside narrow peaks and in dips. Those at the Fermi level are averaged over about 0.1 eV, so beside a steep edge they take in its tail.", "The rest of the states lies in shells that aren't named, such as most elements' outer s, or in no orbital, as between the atoms. Most metals' empty p shells aren't projected on, so their neighbours' counts and shares take in part of that weight.", "The d shell of Sc is wide enough to take in part of the neighbours' states, so its weight in the filled states and at the Fermi level can be too high.", "The remaining notes are on the crystal's structure and ground state.", "r²SCAN puts the magnetic metals Cr, Fe and Co too low in energy beside many of their compounds, so one that has been made can seem unstable, most of all where that element is among its competing phases.", "r²SCAN can give a metal moments that are too large, or that the real one lacks, and can choose the wrong order."], "caution": "The crystal's structure or ground state is in some doubt; see the notes after the results.", "structure": {"cell": {"a": 4.95, "c": 12.298}, "sites": [["Sc", "6c", 0, 0, 0.3748], ["Co", "9d", 0.5, 0, 0.5], ["Ru", "3a", 0, 0, 0]], "relaxed_in": "r²SCAN", "starting_structure": "a calculated one from the Alexandria database"}, "values": {"filled_shells": {"Sc 3d": {"electrons_per_atom": 1.9, "centre_eV": -2.13, "lower_mark_eV": -4.3, "upper_mark_eV": -0.5}, "Co 3d": {"electrons_per_atom": 7.8, "centre_eV": -2.52, "lower_mark_eV": -4.2, "upper_mark_eV": -0.8}, "Ru 4d": {"electrons_per_atom": 7.5, "centre_eV": -2.78, "lower_mark_eV": -4.6, "upper_mark_eV": -1.1}}, "states_at_the_fermi_level_per_eV_per_atom": 0.7, "mean_states_per_eV_per_atom_in_ranges_from_the_fermi_level": {"−1.5 to 0 eV": 1.06, "−0.3 to 0 eV": 0.93, "0 to 0.3 eV": 0.72, "0 to 1.5 eV": 0.99}, "shares_at_the_fermi_level_percent": {"Co 3d": 62, "Sc 3d": 16, "Ru 4d": 11, "the rest": 11}, "states_at_the_fermi_level_per_eV_per_atom_of_its_element": {"Sc 3d": 0.34, "Co 3d": 0.87, "Ru 4d": 0.46}}, "ground_state": {"method": "r²SCAN", "program": "our DFT code", "energy_above_hull_meV_per_atom": 3, "magnetic_order": "ferromagnetic"}, "notes_on_the_results": {"notes": ["Within 1.5 eV of the Fermi level the density of states, per eV and atom and averaged over about 0.1 eV, is highest (1.90) at −1.40 eV. Within 1.5 eV of the Fermi level it is lowest (0.54) at −0.65 eV.", "The remaining notes are on the crystal's structure and ground state.", "The search of magnetic orders also led to another form, with space group C2/m and 14.52 Å³ per atom, which is 4 meV per atom lower.", "The ground state leaves out spin–orbit coupling, which is strong on Ru, and can change or remove the moments, and with them the order and any gap."]}, "run_times": {"this_property": ["Our DFT code, r²SCAN single point with density of states (6 atoms, 9×9×9 k-mesh, 16×16×16 k-mesh for the density of states, spin-polarised): 23 s on 16 vCPUs (AMD EPYC)."]}}